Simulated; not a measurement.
{"formula": "PrNi4Cd", "space_group": "F-43m", "property": "surface energy and work function", "of": {"face": "(1 1 1)", "terminations": ["Ni, with Pr at 0.53 Å beneath it as cut", "Cd, with 3 Ni at 1.53 Å beneath it as cut"]}, "method": {"name": "r²SCAN on a slab", "program": "our DFT code", "known_error": "In our r²SCAN tests on four faces of Fe and Ni, work functions were 0.25 to 1.0 eV too low, and Fe's mean surface energy matched measurement; other magnets' are untested."}, "notes": ["The slab was started in the crystal's magnetic order, and no other was tried at the face.", "The surface stress is rough: in our test on one face of a metal, it went from 0.8 to 1.9 N/m with the mesh and the thickness.", "The cut breaks 27.5 Ni–Cd (2.94 Å), 13.8 Ni–Ni (2.47 Å), 13.8 Pr–Cd (3.07 Å) and 13.8 Pr–Ni (2.94 Å) bonds per nm², for the two new faces together.", "The slab's two sides differ, so its energy and stress are their means, and any pair of numbers is in the order of the terminations.", "The slab is bare and stoichiometric. A learned potential (PET-OMat) chose its cut and starting positions, from which r²SCAN relaxed it, with its middle held. A reconstruction may have been missed, and no other thickness was tried.", "The remaining notes are on the crystal's structure and ground state.", "Pr is calculated as trivalent, with its 4f electrons held in the core, so their moment and levels are left out. Its PAW file is pslibrary's, regenerated with an added f projector that was set by agreement with VASP."], "caution": "The crystal's structure or ground state is in some doubt; see the notes after the results.", "structure": {"cell": {"a": 7.092}, "sites": [["Pr", "4a", 0, 0, 0], ["Ni", "16e", 0.6232, 0.6232, 0.6232], ["Cd", "4c", 0.25, 0.25, 0.25]], "relaxed_in": "r²SCAN", "starting_structure": "a calculated one from the Materials Project", "slab": {"atoms": 18, "thickness_A": 12.3, "surface_cell": {"a": 5.01, "b": 5.01, "gamma": 120.0}}}, "values": {"mean_surface_energy_J_per_m2": 1.69, "work_function_eV": [3.43, 3.81], "mean_tensile_surface_stress_averaged_over_directions_N_per_m": 2.2, "outer_atoms_move_out_from_slab_middle_A": [{"Ni": -0.26}, {"Cd": -0.13}]}, "ground_state": {"method": "r²SCAN", "program": "our DFT code", "energy_above_hull_meV_per_atom": 12, "magnetic_order_without_4f_moments": "ferromagnetic"}, "notes_on_the_results": {"notes": ["Another cut of this face gives 1.62 J/m², as the mean of its two sides.", "The remaining notes are on the crystal's structure and ground state.", "DFT often gives a metal weak moments, outside its 4f shells, that the real one lacks, so this one's may not be real. In the real crystal, ordered 4f spins can induce such weak moments, and set their order."]}, "run_times": {"this_property": ["The learned potential PET-OMat, first guess at the structure, which DFT may not use (6 atoms): 6 s on 4 vCPUs (Intel Xeon).", "The learned potential PET-OMat, screening and relaxations of candidate slabs, 3 runs (at most 96 atoms): from 28 s (1 face) to 2.5 min (7 faces) on 16 vCPUs (AMD EPYC), summing to 3.5 min.", "Our DFT code, r²SCAN relaxation in a fixed cell, 7 runs (spin-polarised, cell with vacuum): from 79 s (18 atoms, 64 k-points, 4 steps) to 14 min (60 atoms, 20 k-points, 5 steps) on 16 vCPUs (Intel Xeon), summing to 34 min.", "Our DFT code, r²SCAN single point, 11 runs (spin-polarised): from 59 s (18 atoms, 121 k-points, cell with vacuum) to 17 min (60 atoms, 42 k-points, cell with vacuum) on 16 vCPUs (Intel Xeon), summing to 62 min.", "Our DFT code, r²SCAN single point, 2 runs (6 atoms, spin-polarised): 6.4 min (1,936 k-points) and 7.6 min (2,299 k-points) on 4 vCPUs (Intel Xeon).", "Together these used 28 vCPU-hours.", "These runs were for 7 cuts of its faces together."]}}